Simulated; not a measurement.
{"formula": "Sr2RhCu3", "space_group": "Fmmm", "property": "relaxed structure and formation energy", "method": {"name": "r²SCAN", "program": "dft", "known_error": "On alloys and other crystals with few anions or none in our tests, it missed measured formation enthalpies by 0.05 eV per atom and volumes by 1.5% on average. Its competing phases and elements may have used any of our builds. Put on one zero, their energies agreed within 0.13 meV per atom in nine of ten, but about one magnetic run in fifty ended in another state."}, "notes": ["A learned potential took the relaxation's first steps, and DFT finished it. No distortion of lower symmetry was looked for, except any that an order of spins or orbitals brings, so the crystal may be unstable against one.", "The hull is built from a list of measured and predicted phases of these elements, in the same method. Most of those were relaxed by a learned potential and then loosely by DFT, which in a few left the potential's cell as it was.", "In our tests the cohesive energies of 22 transition metals missed by 0.4 eV per atom on average, and a compound carries its elements' errors in proportion.", "The states at the Fermi level are averaged over about 0.1 eV.", "A label such as Sr1 counts that element's sites, in the structure's order.", "The formation energy is relative to fcc Sr (ferromagnetic in r²SCAN, unlike the real metal; the moments lower that metal by about 8 meV per Sr atom), fcc Rh and fcc Cu.", "Our list of phases has no other structure of this formula, so none was compared."], "values": {"formation_energy_eV_per_atom": -0.092, "energy_above_hull_meV_per_atom": 66, "cohesive_energy_eV_per_atom": 3.54, "band_gap_eV": 0.0, "states_at_fermi_level_per_eV_per_atom": 0.41, "unenhanced_sommerfeld_coefficient_mJ_per_K2_per_mol_of_atoms": 0.97, "density_g_per_cm3": 5.93, "volume_Å3_per_atom": 21.88, "magnetic_order": "none", "dimensions_of_bonding": 3, "is_polar": false, "nearest_neighbours_Å": {"Cu–Cu": 2.4, "Rh–Cu": 2.43, "Sr–Rh": 3.2, "Sr–Cu": 3.23}, "neighbours": {"Sr1": "8 Cu (4 at 3.24 and 4 at 3.25 Å) and 4 Rh at 3.25 Å", "Sr2": "2 Rh at 3.20 Å and 10 Cu (4 at 3.23, 4 at 3.25 and 2 at 3.27 Å)", "Rh": "3 Cu (2 at 2.43 and 1 at 2.44 Å) and 6 Sr (2 at 3.20 and 4 at 3.25 Å)", "Cu1": "2 Cu at 2.40 Å, 1 Rh at 2.44 Å and 6 Sr (4 at 3.24 and 2 at 3.27 Å)", "Cu2": "2 Cu at 2.40 Å, 1 Rh at 2.43 Å and 6 Sr (2 at 3.23 and 4 at 3.25 Å)"}, "lowest_mixture_of_other_formulas": [{"formula": "Sr2RhCu", "space_group": "R3m", "share_of_atoms": 0.444, "formation_energy_eV_per_atom": -0.218, "structure_is_from": "OQMD"}, {"formula": "SrRhCu4", "space_group": "Cmmm", "share_of_atoms": 0.333, "formation_energy_eV_per_atom": -0.145, "structure_is_from": "our own calculations"}, {"formula": "SrCu3", "space_group": "R-3m", "share_of_atoms": 0.222, "formation_energy_eV_per_atom": -0.062, "structure_is_from": "OQMD"}], "energy_above_that_mixture_meV_per_atom": 66}, "structure": {"cell": {"a": 8.373, "b": 8.654, "c": 14.497}, "sites": [["Sr", "8f", 0.25, 0.25, 0.25], ["Sr", "8h", 0, 0.2458, 0], ["Rh", "8i", 0, 0, 0.1654], ["Cu", "8i", 0, 0, 0.3335], ["Cu", "16n", 0.2474, 0, 0.4172]], "relaxed_in": "r²SCAN", "before_relaxation": {"source": "a calculated one from the Alexandria database", "space_group": "Fmmm", "cell": {"a": 8.501, "b": 8.643, "c": 14.699}, "sites": [["Sr", "8f", 0.25, 0.25, 0.25], ["Sr", "8h", 0, 0.245, 0], ["Rh", "8i", 0, 0, 0.165], ["Cu", "8i", 0, 0, 0.3333], ["Cu", "16n", 0.2467, 0, 0.4172]]}}, "notes_on_the_results": {"notes": ["No lower state came from starting with parallel or opposed spins."]}, "run_times": {"relaxation_and_ground_state": ["The learned potential PET-MAD, first guess at the structure, which DFT may not use (12 atoms): 11 s on 4 vCPUs (AMD EPYC).", "r²SCAN single point, 7 runs (12 atoms): from 7 s (144 k-points, light settings) to 72 s (147 k-points, spin-polarised, light settings) on 4 vCPUs, summing to 3.7 min.", "r²SCAN single point, 5 runs: from 21 s (12 atoms, 360 k-points) to 30 s (24 atoms, 72 k-points, spin-polarised, light settings) on 16 vCPUs (Intel Xeon), summing to 2.1 min.", "r²SCAN relaxation, 2 runs (12 atoms): 13 s (147 k-points, 5 steps) and 23 s (360 k-points, 4 steps) on 16 vCPUs (Intel Xeon).", "r²SCAN single point with band energies (12 atoms, 192 k-points, bands at 160 k-points): 33 s on 16 vCPUs (Intel Xeon).", "Together these used 68 vCPU-minutes."]}}